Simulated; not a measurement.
{"formula": "Dy3WO6(BO3)", "space_group": "P6_3", "property": "Pockels effect", "method": {"name": "r²SCAN perturbation theory for χ⁽²⁾, the Raman tensors, the Born charges and the vibrations at Γ, in a clamped cell at 0 K and at low optical frequency", "program": "Our DFT code, with our own scripts for combining those by Veithen, Gonze and Ghosez's formula", "known_error": "In our tests on ten bulk crystals with gaps over 1.5 eV in r²SCAN, a main entry was typically 16% from the measured one and 0.6 to 1.3 times it, but three or four times off against films of AlN and GaN, and other entries were rougher."}, "notes": ["r is in Voigt's notation, with x along a and z along c. Symmetry gives the entries that aren't listed, and all change sign in the inverted crystal.", "Each largest value is over all polarisations of the light and directions of the field. The field's sense, which isn't given, is the one that makes r positive, and its parts' signs follow that.", "A field E changes the refractive index n by −n³rE/2.", "The tests that give the known error had no compound of Dy.", "The values leave out spin–orbit coupling.", "The remaining notes are on the crystal's structure and ground state.", "Dy is calculated as trivalent, with its 4f electrons held in the core, so their moment and levels are left out. Its PAW file is pslibrary's, regenerated with an added f projector that was set by agreement with VASP.", "The gap in r²SCAN is usually too narrow, but the 4f levels that are left out, above all Pr's and Tb's, can really lie inside a wide gap, and make the real one narrower still.", "The ground state's values with spin–orbit coupling are our DFT code's without it, plus the changes that VASP finds in r²SCAN, since our DFT code can't add it with our PAW files that hold 4f electrons in the core."], "structure": {"cell": {"a": 8.443, "c": 5.335}, "sites": [["Dy", "6c", 0.083, 0.358, 0], ["W", "2b", "1/3", "2/3", 0.458], ["B", "2a", 0, 0, 0.3348], ["O", "6c", 0.0543, 0.182, 0.3444], ["O", "6c", 0.1328, 0.6183, 0.2234], ["O", "6c", 0.1974, 0.7321, 0.6661]], "relaxed_in": "r²SCAN", "starting_structure": "a calculated one from the Materials Project"}, "values": {"largest_r_pm_per_V": 1.69, "largest_n3r_pm_per_V": 14.5, "largest_n3r_over_the_permittivity_along_the_field_pm_per_V": 0.92, "of_the_largest_r": {"light_polarised": "along c", "field": "along c", "electrons_part_pm_per_V": 0.23, "ions_part_pm_per_V": 1.46, "clamped_permittivity_along_the_field": 15.8, "vibrations_that_give_most": [{"frequency_cm-1": 396, "part_pm_per_V": 0.98, "kinetic_energy": "88% on O"}, {"frequency_cm-1": 92, "part_pm_per_V": -0.45, "kinetic_energy": "82% on Dy and 17% on O"}, {"frequency_cm-1": 550, "part_pm_per_V": 0.33, "kinetic_energy": "99% on O"}]}, "r_pm_per_V": {"r33": 1.69, "r13": 0.21, "r41": -0.13, "r51": -0.09}, "electrons_parts_pm_per_V": {"r33": 0.23, "r13": -0.04, "r41": 0.0, "r51": -0.04}, "ions_parts_pm_per_V": {"r33": 1.46, "r13": 0.24, "r41": -0.13, "r51": -0.05}, "refractive_indices_for_light_polarised": {"across c": 2.021, "along c": 2.049}}, "ground_state": {"method": "r²SCAN", "program": "our DFT code", "energy_above_hull_meV_per_atom": 9, "magnetic_order_without_4f_moments": "none"}, "notes_on_the_results": {"notes": ["The electrons' response keeps r²SCAN's own gap, which is about 3.8 eV on its k-mesh, though a mesh can miss the band edges. The cell is clamped, as above its acoustic resonances, so the part that a piezoelectric strain adds is left out.", "The product n³r is largest for about the same light and field as r.", "The ratio of n³r to the clamped permittivity along the field is largest for about the same light and field as r."]}, "run_times": {"this_property": ["Our DFT code, r²SCAN DFPT Raman tensors and χ⁽²⁾ with their ground state (28 atoms, 12 k-points, 96-point k-mesh for the field's response in a reduced basis): 27 min on 16 vCPUs (Intel Xeon).", "Our DFT code, r²SCAN DFPT Γ-point phonons, permittivity and Born charges with their ground state (28 atoms, 45 k-points): 5.6 min on 16 vCPUs (AMD EPYC).", "Together these used 8.7 vCPU-hours."]}}